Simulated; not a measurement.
{"material": "amorphous SiO₂/largely crystalline HfO₂ with an oxide layer of 75% Ta and 25% Sr", "family": "dipole layers between amorphous silica and largely crystalline hafnia", "design": {"dopant": "Ta", "codopant": "Sr", "share": 25}, "added_cations_1e14_per_cm2": {"Sr": 1.81, "Ta": 5.44}, "method": "Learned potentials made this structure. NEP89 quenched the two films, and PET-MAD relaxed them, and then, with every mass set to 25 u, melted the middle of the stack at 5000 K, held it at 3200 K for 4.5 ps, cooled it to 1400 K in 9 ps and then to 100 K, and relaxed it. r²SCAN at 500 eV (PAW, Γ point, dipole correction) then relaxed it for up to 12 steps, towards 0.12 eV/Å. Atoms tagged 0 stayed where the potentials put them, and those tagged 2 moved as one body. The undoped stacks' and crystalline oxides' values were calculated beforehand in the DFT code, with the same PAW files. A threshold shift is the vacuum step of a blank, which is the same stack with a layer of HfO₂, less this stack's.", "check_against_measurements": "This method missed its check: for six elements, differences between mean shifts were 0.32 V off, where 0.25 was allowed and predicting no change gives 0.44. That supports a large change's direction, and not its size. The other quantities are unchecked. Measured with Sr alone, in other stacks: the most negative of five caps of unknown dose (Kirsch et al., Applied Physics Letters, 2008), whose shifts were 0.25 to 0.6 V in size (Sivasubramani et al., VLSI Symposium 2007).", "limits": "There is no silicon channel, gate metal or fixed charge, and the layer was put at the interface by hand. The potentials have no explicit long-range electrostatics. PET-MAD's energies favour large dipoles more than r²SCAN's do, so it probably exaggerates differences between layers. The slab's free faces can set its gap. The melt's height is fixed by an assumed volume for each oxide, which the added thickness mostly repeats.", "note": "This is one small glass. Its step scatters from glass to glass by 0.6 to 1.2 V, depending on the layer, so only the mean of many is a prediction. A state's shares are as the DFT code divides it among the atoms, and another division would give other shares.", "zero_of_the_shifts": "The blank only adds HfO₂ to HfO₂, which should shift nothing, yet its vacuum step lies 0.26 ± 0.05 V from that of the stack with no layer, for an unknown cause. So the zero of these shifts is unsure by about that much, and those from the blank were mostly more negative than the measured ones.", "threshold_shift_of_all_cells_V": {"mean": -0.465, "standard_error": 0.065, "cells": 127, "mean_from_the_stack_with_no_layer": -0.205}, "r2SCAN": {"vacuum_step_hafnia_less_silica_eV": -0.798, "slab_gap_eV": 4.209, "highest_filled_state_shares": {"Si": 0.0, "O": 0.95, "Hf": 0.03, "Ta": 0.02, "Sr": 0.0}, "lowest_empty_state_shares": {"Si": 0.01, "O": 0.35, "Hf": 0.04, "Ta": 0.6, "Sr": 0.0}, "threshold_shift_V": -0.818, "largest_force_left_eV_per_angstrom": 0.06, "dopants": {"Sr": {"effective_coordination_number": 6.17, "oxygen_bond_angstrom": 2.647, "share_of_its_oxygens_on_Si": 0.29, "share_of_its_oxygens_on_Hf": 0.43}, "Ta": {"effective_coordination_number": 4.83, "oxygen_bond_angstrom": 1.936, "share_of_its_oxygens_on_Si": 0.17, "share_of_its_oxygens_on_Hf": 0.46}}, "Si_O_Si_bridges": 46, "oxygens_on_one_Si": 4, "O_O_bonds": 0}, "structure_from_the_learned_potentials": {"cell_angstrom": [10.5, 10.5, 29.0], "elements": "Si O Si O O O O O O Si O O O O Si Si O Si O Si O O O O Si O Si Si O O Si O O Si Si Si O O O Si O Si O O O Si Si Si Si O O O O O O O O O O O Si Si O O Si O O Si O O O O Hf O O O O O O O O O O O Hf Hf Hf O Hf O O O O O Hf Hf O O Hf O Hf O O O Hf O O O O Hf Hf O O Hf O O O O Hf Hf O O Hf Hf O O Hf O O Hf O O O Hf Hf O O O Hf O Hf O Hf O Ta O O Ta O O O O O Ta Ta O O Sr Sr O Ta O O O Ta O O O O", "tags": "1110101011001010111000011000011000001001101011011110011011100010000111001111212221121112122211122121222212112221222121112112111221111221122122221111111111111111111111111", "positions_angstrom": [[4.878, 9.726, 11.357], [0.063, 0.705, 10.076], [2.148, 8.719, 12.701], [9.895, 1.526, 5.972], [5.612, 3.016, 12.169], [2.95, 8.216, 5.249], [3.736, 9.075, 12.329], [3.954, 6.67, 8.674], [7.842, 3.654, 13.1], [0.012, 0.413, 11.688], [7.539, 0.433, 5.203], [5.524, 9.154, 5.174], [1.552, 7.432, 11.784], [8.316, 4.594, 7.615], [7.782, 9.564, 11.286], [4.426, 3.384, 8.497], [0.357, 1.821, 12.451], [7.236, 4.603, 8.847], [1.645, 2.654, 10.303], [0.412, 2.685, 6.514], [1.203, 8.597, 7.161], [1.874, 0.763, 8.139], [1.94, 2.366, 6.098], [7.516, 6.075, 9.504], [7.983, 6.391, 11.053], [10.326, 4.081, 5.949], [7.068, 9.426, 5.644], [8.041, 10.284, 8.244], [0.317, 2.795, 8.143], [5.035, 8.882, 9.981], [1.489, 2.903, 11.916], [9.375, 7.399, 7.195], [2.1, 6.208, 6.744], [9.219, 7.242, 5.577], [4.06, 9.236, 5.904], [2.875, 1.327, 6.949], [4.252, 1.456, 16.96], [3.12, 4.274, 8.169], [8.546, 5.795, 5.252], [6.91, 3.921, 11.803], [6.352, 9.81, 12.051], [1.636, 7.568, 5.971], [7.929, 7.982, 11.234], [5.764, 4.244, 8.144], [7.352, 3.638, 10.221], [4.335, 2.355, 11.463], [8.265, 1.59, 6.08], [3.986, 8.275, 8.903], [1.397, 7.519, 10.134], [4.327, 3.076, 10.046], [7.656, 10.18, 9.787], [0.289, 7.352, 5.044], [3.415, 0.221, 5.905], [9.412, 5.855, 11.572], [2.548, 8.566, 9.631], [9.588, 9.929, 7.908], [6.8, 5.583, 11.922], [4.435, 0.765, 11.192], [9.034, 10.316, 12.01], [7.849, 1.303, 7.659], [10.303, 8.498, 7.958], [2.657, 5.803, 8.218], [1.584, 6.076, 9.415], [7.112, 9.356, 7.276], [8.732, 4.411, 6.071], [4.313, 8.902, 7.455], [8.168, 8.371, 5.043], [0.97, 1.71, 9.166], [1.215, 9.93, 12.148], [0.008, 8.114, 9.537], [4.19, 2.051, 7.595], [7.878, 3.098, 5.578], [4.223, 10.078, 17.958], [9.559, 4.88, 14.484], [0.789, 5.793, 20.266], [0.744, 8.289, 20.124], [0.734, 4.177, 23.956], [6.066, 3.081, 18.141], [4.236, 4.177, 23.956], [0.735, 9.426, 23.957], [9.487, 1.768, 21.947], [3.857, 6.876, 16.085], [2.131, 0.904, 18.158], [7.736, 9.425, 23.956], [7.961, 9.69, 18.455], [5.733, 7.506, 16.577], [6.062, 6.928, 19.773], [4.237, 9.426, 23.956], [2.423, 7.113, 19.758], [5.986, 9.743, 22.137], [5.984, 1.77, 21.947], [9.487, 9.743, 22.136], [9.447, 5.729, 18.346], [5.737, 4.456, 14.77], [0.663, 4.527, 18.469], [2.485, 8.275, 23.527], [4.232, 6.986, 23.894], [7.526, 8.654, 16.734], [9.487, 3.026, 23.529], [7.728, 3.069, 20.04], [4.236, 5.611, 22.426], [7.738, 4.176, 23.957], [7.738, 6.984, 23.897], [4.237, 1.736, 23.903], [9.535, 7.156, 19.783], [2.486, 4.495, 22.138], [2.929, 9.019, 19.236], [5.312, 8.257, 18.467], [9.487, 4.49, 22.134], [5.986, 3.026, 23.53], [9.487, 8.275, 23.528], [7.805, 0.54, 20.264], [0.736, 6.984, 23.9], [4.238, 0.364, 22.431], [2.48, 7.021, 21.943], [4.216, 6.151, 20.252], [0.737, 1.735, 23.902], [9.544, 0.556, 18.226], [7.782, 4.422, 18.48], [0.892, 9.693, 18.624], [2.488, 1.773, 21.948], [4.227, 1.06, 20.121], [9.475, 1.927, 19.784], [2.486, 3.028, 23.531], [0.734, 0.574, 20.29], [1.481, 6.188, 14.484], [2.316, 1.976, 19.881], [5.987, 4.493, 22.138], [5.987, 7.019, 21.945], [6.154, 1.749, 19.738], [7.7, 8.258, 19.856], [0.614, 3.134, 20.046], [7.698, 5.715, 20.258], [7.737, 0.361, 22.429], [0.736, 5.613, 22.427], [10.461, 7.407, 16.181], [2.657, 3.473, 18.615], [7.736, 1.734, 23.899], [0.738, 0.363, 22.43], [1.926, 9.021, 16.918], [7.738, 5.61, 22.427], [9.489, 7.018, 21.945], [5.986, 8.276, 23.526], [2.487, 9.747, 22.139], [2.483, 2.491, 16.734], [4.805, 9.316, 16.224], [6.012, 1.688, 15.076], [5.535, 3.004, 16.164], [7.649, 3.86, 16.272], [3.722, 3.588, 15.845], [6.157, 0.257, 18.378], [9.442, 9.955, 15.226], [2.204, 8.616, 14.287], [9.048, 8.206, 15.367], [7.538, 4.857, 14.659], [9.597, 7.493, 13.664], [0.943, 3.639, 16.667], [3.862, 0.296, 14.584], [9.827, 1.876, 15.702], [9.688, 8.582, 18.322], [0.071, 5.827, 13.269], [3.025, 2.546, 12.419], [7.319, 6.72, 15.143], [1.051, 4.355, 12.39], [2.017, 7.335, 16.01], [1.842, 6.349, 17.895], [6.402, 5.986, 17.954], [1.788, 1.396, 15.426], [9.429, 3.23, 18.191]]}, "structure_after_r2SCAN": {"cell_angstrom": [10.5, 10.5, 29.0], "elements": "Si O Si O O O O O O Si O O O O Si Si O Si O Si O O O O Si O Si Si O O Si O O Si Si Si O O O Si O Si O O O Si Si Si Si O O O O O O O O O O O Si Si O O Si O O Si O O O O Hf O O O O O O O O O O O Hf Hf Hf O Hf O O O O O Hf Hf O O Hf O Hf O O O Hf O O O O Hf Hf O O Hf O O O O Hf Hf O O Hf Hf O O Hf O O Hf O O O Hf Hf O O O Hf O Hf O Hf O Ta O O Ta O O O O O Ta Ta O O Sr Sr O Ta O O O Ta O O O O", "tags": "1110101011001010111000011000011000001001101011011110011011100010000111001111212221121112122211122121222212112221222121112112111221111221122122221111111111111111111111111", "positions_angstrom": [[4.956, 9.7, 11.256], [0.004, 0.735, 10.038], [2.202, 8.72, 12.573], [9.895, 1.526, 5.972], [5.769, 2.869, 12.088], [2.95, 8.216, 5.249], [3.776, 9.093, 12.192], [3.954, 6.67, 8.674], [8.096, 3.385, 12.954], [0.031, 0.387, 11.632], [7.539, 0.433, 5.203], [5.524, 9.154, 5.174], [1.621, 7.393, 11.714], [8.316, 4.594, 7.615], [7.824, 9.497, 11.275], [4.426, 3.384, 8.497], [0.435, 1.769, 12.425], [7.239, 4.572, 8.832], [1.747, 2.548, 10.27], [0.412, 2.685, 6.514], [1.203, 8.597, 7.161], [1.874, 0.763, 8.139], [1.94, 2.366, 6.098], [7.46, 6.028, 9.535], [8.098, 6.322, 11.02], [10.326, 4.081, 5.949], [7.068, 9.426, 5.644], [8.041, 10.284, 8.244], [0.317, 2.795, 8.143], [5.109, 8.813, 9.919], [1.61, 2.81, 11.875], [9.375, 7.399, 7.195], [2.1, 6.208, 6.744], [9.219, 7.242, 5.577], [4.06, 9.236, 5.904], [2.875, 1.327, 6.949], [4.412, 1.427, 16.654], [3.12, 4.274, 8.169], [8.546, 5.795, 5.252], [7.104, 3.727, 11.741], [6.387, 9.755, 12.03], [1.636, 7.568, 5.971], [7.953, 7.908, 11.245], [5.764, 4.244, 8.144], [7.444, 3.551, 10.133], [4.448, 2.298, 11.392], [8.265, 1.59, 6.08], [3.999, 8.263, 8.887], [1.403, 7.524, 10.084], [4.368, 3.141, 10.054], [7.666, 10.124, 9.783], [0.289, 7.352, 5.044], [3.415, 0.221, 5.905], [9.588, 5.829, 11.35], [2.561, 8.572, 9.594], [9.588, 9.929, 7.908], [7.067, 5.409, 12.006], [4.56, 0.736, 10.989], [9.068, 10.273, 11.98], [7.849, 1.303, 7.659], [10.303, 8.498, 7.958], [2.657, 5.803, 8.218], [1.56, 6.081, 9.375], [7.112, 9.356, 7.276], [8.732, 4.411, 6.071], [4.313, 8.902, 7.455], [8.168, 8.371, 5.043], [0.965, 1.695, 9.148], [1.248, 9.886, 11.978], [0.008, 8.134, 9.535], [4.19, 2.051, 7.595], [7.878, 3.098, 5.578], [4.382, 10.034, 17.659], [9.711, 4.868, 14.242], [0.965, 5.76, 19.906], [0.905, 8.251, 19.773], [0.905, 4.138, 23.594], [6.21, 3.069, 17.826], [4.406, 4.138, 23.594], [0.906, 9.387, 23.594], [9.658, 1.728, 21.584], [4.06, 6.838, 15.755], [2.273, 0.891, 17.806], [7.906, 9.386, 23.593], [8.128, 9.677, 18.144], [5.912, 7.498, 16.245], [6.228, 6.892, 19.417], [4.408, 9.386, 23.594], [2.602, 7.089, 19.437], [6.157, 9.704, 21.774], [6.155, 1.73, 21.585], [9.658, 9.703, 21.773], [9.617, 5.703, 17.996], [5.909, 4.385, 14.44], [0.826, 4.485, 18.127], [2.656, 8.236, 23.165], [4.403, 6.946, 23.532], [7.693, 8.653, 16.409], [9.657, 2.987, 23.167], [7.901, 3.03, 19.69], [4.407, 5.571, 22.064], [7.909, 4.137, 23.595], [7.909, 6.945, 23.534], [4.408, 1.696, 23.541], [9.696, 7.125, 19.43], [2.656, 4.455, 21.776], [3.114, 8.994, 18.971], [5.478, 8.243, 18.144], [9.657, 4.451, 21.772], [6.157, 2.986, 23.168], [9.657, 8.235, 23.165], [7.982, 0.503, 19.912], [0.907, 6.945, 23.538], [4.408, 0.324, 22.068], [2.651, 6.982, 21.58], [4.388, 6.107, 19.903], [0.907, 1.696, 23.54], [9.711, 0.525, 17.883], [7.954, 4.396, 18.142], [1.05, 9.668, 18.294], [2.658, 1.734, 21.586], [4.393, 1.015, 19.748], [9.646, 1.899, 19.43], [2.657, 2.988, 23.169], [0.91, 0.544, 19.938], [1.684, 6.142, 14.249], [2.489, 1.95, 19.519], [6.158, 4.454, 21.776], [6.158, 6.979, 21.582], [6.321, 1.714, 19.387], [7.866, 8.218, 19.512], [0.781, 3.101, 19.696], [7.869, 5.678, 19.904], [7.908, 0.321, 22.067], [0.906, 5.573, 22.064], [10.668, 7.402, 15.904], [2.817, 3.45, 18.256], [7.907, 1.695, 23.536], [0.908, 0.324, 22.068], [2.183, 8.985, 16.68], [7.909, 5.57, 22.065], [9.66, 6.979, 21.582], [6.157, 8.236, 23.164], [2.658, 9.707, 21.777], [2.629, 2.463, 16.378], [4.983, 9.297, 15.912], [6.28, 1.607, 14.84], [5.719, 2.938, 15.858], [7.791, 3.866, 15.973], [3.895, 3.476, 15.434], [6.334, 0.237, 18.028], [9.65, 9.937, 14.93], [2.29, 8.627, 14.141], [9.239, 8.205, 15.124], [7.686, 4.851, 14.347], [9.782, 7.483, 13.412], [1.11, 3.632, 16.302], [4.059, 0.286, 14.333], [9.945, 1.914, 15.286], [9.845, 8.556, 17.978], [0.255, 5.818, 13.069], [3.145, 2.413, 12.369], [7.48, 6.712, 14.823], [1.216, 4.293, 12.25], [2.218, 7.29, 15.768], [2.039, 6.306, 17.569], [6.578, 5.972, 17.608], [1.936, 1.357, 15.086], [9.598, 3.201, 17.836]]}, "run_times": ["melt and quench of 2 cells with the learned potential PET-MAD, 64 runs (169 atoms): 2,132 to 3,980 s each on 4 vCPUs (AMD EPYC, Intel Xeon).", "r²SCAN relaxation, 128 runs (169 atoms): 130 to 752 s each on 16 vCPUs (AMD EPYC, Intel Xeon).", "HSE06 single point, 4 runs (169 atoms): 419 to 652 s each on 16 vCPUs (AMD EPYC)."]}